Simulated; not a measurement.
{"material": "amorphous SiO₂/largely crystalline HfO₂ with an oxide layer of 75% Sc and 25% Zr", "family": "dipole layers between amorphous silica and largely crystalline hafnia", "design": {"dopant": "Sc", "codopant": "Zr", "share": 25}, "added_cations_1e14_per_cm2": {"Sc": 5.44, "Zr": 1.81}, "method": "Learned potentials made this structure. NEP89 quenched the two films, and PET-MAD relaxed them, and then, with every mass set to 25 u, melted the middle of the stack at 5000 K, held it at 3200 K for 4.5 ps, cooled it to 1400 K in 9 ps and then to 100 K, and relaxed it. r²SCAN at 500 eV (PAW, Γ point, dipole correction) then relaxed it for up to 12 steps, towards 0.12 eV/Å. Atoms tagged 0 stayed where the potentials put them, and those tagged 2 moved as one body. The undoped stacks' and crystalline oxides' values were calculated beforehand in the DFT code, with the same PAW files. A threshold shift is the vacuum step of a blank, which is the same stack with a layer of HfO₂, less this stack's.", "check_against_measurements": "This method missed its check: for six elements, differences between mean shifts were 0.32 V off, where 0.25 was allowed and predicting no change gives 0.44. That supports a large change's direction, and not its size. The other quantities are unchecked. Measured with Sc alone, in other stacks: −0.05 V for a whole film of its oxide, with fixed charge taken out (Adachi et al., ECS Transactions 11(4), 157, 2007). No measured shift was compared for Zr.", "limits": "There is no silicon channel, gate metal or fixed charge, and the layer was put at the interface by hand. The potentials have no explicit long-range electrostatics. PET-MAD's energies favour large dipoles more than r²SCAN's do, so it probably exaggerates differences between layers. The slab's free faces can set its gap. The melt's height is fixed by an assumed volume for each oxide, which the added thickness mostly repeats.", "note": "This is one small glass. Its step scatters from glass to glass by 0.6 to 1.2 V, depending on the layer, so only the mean of many is a prediction. A state's shares are as the DFT code divides it among the atoms, and another division would give other shares.", "zero_of_the_shifts": "The blank only adds HfO₂ to HfO₂, which should shift nothing, yet its vacuum step lies 0.26 ± 0.05 V from that of the stack with no layer, for an unknown cause. So the zero of these shifts is unsure by about that much, and those from the blank were mostly more negative than the measured ones. This layer's mean shift is negative from the blank and positive from the stack with no layer, so the calculation doesn't show which way it moves a threshold.", "threshold_shift_of_all_cells_V": {"mean": -0.124, "standard_error": 0.065, "cells": 127, "mean_from_the_stack_with_no_layer": 0.14}, "r2SCAN": {"vacuum_step_hafnia_less_silica_eV": -1.442, "slab_gap_eV": 4.134, "highest_filled_state_shares": {"O": 0.95, "Si": 0.0, "Hf": 0.05, "Sc": 0.0, "Zr": 0.0}, "lowest_empty_state_shares": {"O": 0.26, "Si": 0.01, "Hf": 0.17, "Sc": 0.53, "Zr": 0.04}, "threshold_shift_V": -0.202, "largest_force_left_eV_per_angstrom": 0.098, "dopants": {"Sc": {"effective_coordination_number": 4.87, "oxygen_bond_angstrom": 2.079, "share_of_its_oxygens_on_Si": 0.32, "share_of_its_oxygens_on_Hf": 0.72}, "Zr": {"effective_coordination_number": 4.75, "oxygen_bond_angstrom": 2.053, "share_of_its_oxygens_on_Si": 0.27, "share_of_its_oxygens_on_Hf": 0.73}}, "Si_O_Si_bridges": 43, "oxygens_on_one_Si": 10, "O_O_bonds": 0}, "structure_from_the_learned_potentials": {"cell_angstrom": [10.5, 10.5, 29.0], "elements": "O O O O O O Si Si Si O O O Si O Si Si Si Si O O O O O Si O O O Si O O Si O O O Si O O O Si O O Si O O O O O Si Si O Si O O O O O Si O O Si O Si O Si Si Si O O Si O O O O Hf Hf O Hf Hf O O Hf O O O Hf O O O O O O O Hf O Hf O O O O O Hf Hf O O O Hf Hf Hf O Hf O Hf O O O Hf O Hf O O O O O Hf O O O O O Hf O O Hf O Hf O O O Hf O O Hf Hf O O Sc O O O Sc Sc O Zr Zr O O O O Sc O O O Sc Sc O", "tags": "110011000000110100011000011101011011011011000001000010111000010101010111122221121222212121222121212221222112111121121212212111122212111111112212111111111111111111111", "positions_angstrom": [[0.18, 6.129, 12.263], [3.314, 5.118, 10.688], [2.245, 6.961, 6.09], [9.739, 0.756, 5.303], [0.668, 1.174, 11.102], [6.661, 10.114, 10.487], [4.377, 3.445, 6.871], [8.325, 4.834, 6.652], [2.793, 5.748, 7.018], [3.972, 4.904, 6.239], [1.731, 2.239, 8.941], [9.006, 8.667, 5.631], [1.431, 10.473, 13.679], [4.941, 9.006, 12.914], [6.05, 4.673, 8.879], [7.803, 0.193, 11.44], [5.438, 9.182, 6.707], [8.047, 7.608, 6.428], [8.058, 1.578, 7.074], [0.43, 9.539, 12.665], [3.947, 7.634, 10.805], [2.16, 9.079, 7.84], [0.265, 2.458, 6.88], [9.608, 6.411, 8.662], [4.755, 3.789, 8.431], [7.045, 3.809, 9.857], [2.543, 4.533, 13.25], [0.189, 10.152, 11.144], [3.973, 8.956, 6.032], [9.618, 2.851, 9.799], [6.451, 1.424, 6.952], [7.832, 1.808, 11.416], [0.37, 4.532, 17.894], [10.213, 9.863, 7.51], [9.207, 5.802, 11.792], [1.206, 3.711, 11.089], [1.187, 9.284, 5.433], [5.558, 6.012, 9.583], [3.924, 1.113, 11.959], [9.506, 5.06, 7.764], [9.172, 6.16, 10.189], [2.669, 4.041, 11.728], [5.422, 9.258, 8.35], [1.712, 4.614, 7.49], [3.032, 2.526, 6.757], [6.487, 8.022, 6.301], [5.645, 2.652, 6.24], [3.973, 6.333, 9.842], [9.346, 2.083, 6.214], [3.34, 6.514, 8.331], [2.411, 8.58, 6.305], [6.914, 4.845, 7.498], [5.596, 0.822, 15.73], [8.411, 7.38, 8.037], [0.898, 9.331, 9.994], [7.782, 10.115, 12.969], [0.671, 2.507, 10.189], [0.404, 7.352, 8.434], [8.251, 6.157, 5.714], [1.647, 2.975, 7.512], [6.047, 0.08, 6.148], [4.167, 7.663, 12.444], [5.942, 1.275, 8.484], [8.28, 3.199, 10.7], [10.173, 9.781, 5.889], [5.5, 0.008, 9.442], [8.738, 3.546, 5.73], [4.296, 0.436, 10.503], [0.667, 8.96, 8.454], [3.534, 2.656, 11.671], [2.758, 7.589, 13.19], [2.699, 0.359, 12.762], [1.746, 1.736, 19.201], [2.084, 4.482, 22.164], [9.081, 4.475, 22.171], [0.332, 0.34, 21.873], [0.337, 7.065, 23.266], [7.562, 2.982, 19.525], [5.509, 9.484, 19.925], [7.335, 5.591, 21.886], [0.308, 0.154, 19.445], [7.335, 0.342, 21.88], [5.586, 5.921, 23.697], [0.316, 3.062, 21.682], [3.833, 1.812, 23.266], [9.141, 4.438, 20.003], [2.082, 0.672, 23.683], [6.839, 1.314, 18.951], [5.581, 3.11, 23.65], [9.917, 7.36, 17.419], [2.092, 8.365, 23.629], [3.851, 8.314, 21.677], [0.328, 1.813, 23.265], [1.978, 5.972, 15.841], [3.842, 7.067, 23.265], [7.712, 7.033, 18.632], [9.088, 8.362, 23.643], [6.454, 4.003, 14.738], [2.088, 5.925, 23.689], [2.076, 3.112, 23.632], [5.587, 9.727, 22.161], [0.441, 3.324, 19.507], [9.084, 0.667, 23.69], [3.837, 0.342, 21.871], [5.592, 8.363, 23.64], [3.848, 3.416, 19.412], [3.629, 6.295, 17.165], [5.587, 4.476, 22.173], [0.077, 7.469, 14.645], [3.633, 8.645, 19.327], [3.861, 9.967, 17.791], [1.44, 3.982, 16.169], [5.579, 0.667, 23.688], [9.079, 9.612, 19.98], [2.129, 4.281, 20.116], [7.331, 1.813, 23.273], [9.541, 1.823, 19.459], [9.083, 9.726, 22.163], [0.398, 1.169, 14.071], [9.09, 5.92, 23.694], [3.841, 3.063, 21.684], [4.274, 1.925, 18.186], [3.839, 5.589, 21.881], [8.11, 7.927, 16.599], [7.97, 3.896, 17.733], [5.156, 6.423, 12.901], [5.099, 1.241, 13.127], [9.075, 3.11, 23.648], [7.329, 3.06, 21.687], [2.085, 9.731, 22.157], [7.03, 9.341, 17.62], [0.334, 5.588, 21.88], [0.867, 8.236, 16.348], [1.964, 9.599, 20.05], [7.354, 8.687, 19.579], [3.27, 4.418, 17.73], [1.702, 9.817, 15.154], [0.573, 10.128, 17.554], [5.638, 0.403, 17.702], [5.703, 3.97, 19.911], [0.331, 8.312, 21.68], [7.34, 7.067, 23.272], [8.279, 3.812, 15.731], [7.341, 8.311, 21.682], [8.213, 6.679, 12.797], [1.494, 6.235, 13.7], [7.153, 8.167, 14.773], [8.673, 4.251, 11.881], [8.418, 1.832, 15.818], [2.57, 1.138, 17.262], [4.872, 2.477, 14.787], [0.815, 2.105, 16.815], [6.37, 6.163, 14.4], [10.078, 0.816, 15.845], [2.378, 7.845, 17.677], [5.073, 6.477, 15.843], [9.335, 9.358, 15.689], [8.012, 5.942, 16.023], [9.106, 8.343, 13.628], [3.089, 2.585, 15.679], [9.132, 10.01, 10.83], [4.467, 6.939, 18.868], [6.068, 10.014, 14.024], [9.109, 5.588, 18.215], [10.197, 4.115, 15.222]]}, "structure_after_r2SCAN": {"cell_angstrom": [10.5, 10.5, 29.0], "elements": "O O O O O O Si Si Si O O O Si O Si Si Si Si O O O O O Si O O O Si O O Si O O O Si O O O Si O O Si O O O O O Si Si O Si O O O O O Si O O Si O Si O Si Si Si O O Si O O O O Hf Hf O Hf Hf O O Hf O O O Hf O O O O O O O Hf O Hf O O O O O Hf Hf O O O Hf Hf Hf O Hf O Hf O O O Hf O Hf O O O O O Hf O O O O O Hf O O Hf O Hf O O O Hf O O Hf Hf O O Sc O O O Sc Sc O Zr Zr O O O O Sc O O O Sc Sc O", "tags": "110011000000110100011000011101011011011011000001000010111000010101010111122221121222212121222121212221222112111121121212212111122212111111112212111111111111111111111", "positions_angstrom": [[0.226, 6.258, 12.082], [3.272, 5.283, 10.791], [2.245, 6.961, 6.09], [9.739, 0.756, 5.303], [0.616, 1.238, 11.049], [6.68, 10.128, 10.458], [4.377, 3.445, 6.871], [8.325, 4.834, 6.652], [2.793, 5.748, 7.018], [3.972, 4.904, 6.239], [1.731, 2.239, 8.941], [9.006, 8.667, 5.631], [1.554, 10.622, 13.496], [5.051, 9.108, 12.791], [6.05, 4.673, 8.879], [7.863, 0.235, 11.333], [5.438, 9.182, 6.707], [8.047, 7.608, 6.428], [8.058, 1.578, 7.074], [0.517, 9.636, 12.573], [4.01, 7.777, 10.672], [2.16, 9.079, 7.84], [0.265, 2.458, 6.88], [9.608, 6.411, 8.662], [4.755, 3.789, 8.431], [7.052, 3.846, 9.871], [2.434, 4.547, 13.309], [0.217, 10.206, 11.062], [3.973, 8.956, 6.032], [9.66, 2.978, 9.734], [6.451, 1.424, 6.952], [7.919, 1.839, 11.301], [0.57, 4.712, 17.429], [10.213, 9.863, 7.51], [9.242, 5.838, 11.734], [1.252, 3.742, 11.082], [1.187, 9.284, 5.433], [5.548, 6.0, 9.593], [4.04, 1.24, 11.846], [9.506, 5.06, 7.764], [9.102, 6.139, 10.145], [2.677, 4.116, 11.758], [5.422, 9.258, 8.35], [1.712, 4.614, 7.49], [3.032, 2.526, 6.757], [6.487, 8.022, 6.301], [5.645, 2.652, 6.24], [3.983, 6.397, 9.834], [9.346, 2.083, 6.214], [3.34, 6.514, 8.331], [2.411, 8.58, 6.305], [6.914, 4.845, 7.498], [5.821, 0.965, 15.498], [8.411, 7.38, 8.037], [0.965, 9.358, 9.97], [7.906, 10.228, 12.871], [0.681, 2.574, 10.164], [0.404, 7.352, 8.434], [8.251, 6.157, 5.714], [1.647, 2.975, 7.512], [6.047, 0.08, 6.148], [4.251, 7.801, 12.305], [5.942, 1.275, 8.484], [8.329, 3.264, 10.659], [10.173, 9.781, 5.889], [5.515, 0.01, 9.415], [8.738, 3.546, 5.73], [4.317, 0.53, 10.406], [0.667, 8.96, 8.454], [3.654, 2.813, 11.68], [2.833, 7.755, 13.036], [2.81, 0.468, 12.576], [1.976, 1.933, 18.834], [2.32, 4.699, 21.76], [9.317, 4.692, 21.766], [0.568, 0.557, 21.468], [0.573, 7.282, 22.861], [7.801, 3.191, 19.137], [5.724, 9.697, 19.51], [7.571, 5.808, 21.481], [0.522, 0.388, 19.121], [7.571, 0.559, 21.475], [5.822, 6.138, 23.292], [0.552, 3.279, 21.277], [4.069, 2.029, 22.861], [9.391, 4.65, 19.604], [2.318, 0.889, 23.278], [7.084, 1.502, 18.638], [5.817, 3.327, 23.245], [10.099, 7.582, 17.173], [2.328, 8.582, 23.224], [4.087, 8.531, 21.272], [0.564, 2.03, 22.86], [2.127, 6.156, 15.561], [4.078, 7.284, 22.86], [7.895, 7.205, 18.298], [9.324, 8.579, 23.238], [6.631, 4.175, 14.446], [2.324, 6.142, 23.284], [2.312, 3.329, 23.227], [5.823, 9.944, 21.756], [0.694, 3.543, 19.047], [9.32, 0.884, 23.286], [4.073, 0.559, 21.466], [5.828, 8.58, 23.236], [4.079, 3.613, 19.023], [3.786, 6.444, 16.851], [5.823, 4.693, 21.768], [0.166, 7.629, 14.456], [3.823, 8.801, 18.968], [4.044, 10.119, 17.431], [1.68, 4.097, 15.6], [5.815, 0.884, 23.284], [9.299, 9.82, 19.6], [2.356, 4.511, 19.702], [7.567, 2.03, 22.868], [9.767, 2.047, 19.064], [9.319, 9.943, 21.759], [0.546, 1.343, 13.841], [9.326, 6.137, 23.29], [4.077, 3.28, 21.279], [4.49, 2.081, 17.853], [4.075, 5.806, 21.476], [8.293, 8.082, 16.313], [8.183, 4.073, 17.355], [5.194, 6.51, 12.704], [5.279, 1.321, 12.925], [9.311, 3.327, 23.244], [7.565, 3.277, 21.283], [2.321, 9.948, 21.752], [7.244, 9.528, 17.277], [0.57, 5.805, 21.475], [1.044, 8.431, 16.124], [2.198, 9.828, 19.672], [7.584, 8.875, 19.211], [3.524, 4.533, 17.3], [1.888, 10.0, 14.953], [0.721, 10.316, 17.248], [5.836, 0.553, 17.476], [5.93, 4.173, 19.518], [0.567, 8.53, 21.275], [7.576, 7.284, 22.867], [8.494, 4.006, 15.358], [7.577, 8.528, 21.278], [8.262, 6.743, 12.697], [1.53, 6.437, 13.518], [7.285, 8.307, 14.538], [8.743, 4.276, 11.874], [8.582, 2.035, 15.525], [2.798, 1.295, 16.9], [5.142, 2.599, 14.532], [1.043, 2.316, 16.46], [6.515, 6.304, 14.122], [10.217, 1.006, 15.61], [2.545, 8.01, 17.41], [5.256, 6.68, 15.587], [9.472, 9.555, 15.391], [8.242, 6.101, 15.719], [9.209, 8.495, 13.432], [3.33, 2.63, 15.31], [9.169, 9.991, 10.722], [4.632, 7.072, 18.551], [6.197, 10.092, 13.918], [9.341, 5.759, 17.829], [10.388, 4.293, 14.773]]}, "run_times": ["melt and quench of 2 cells with the learned potential PET-MAD, 64 runs (165 atoms): 1,986 to 4,777 s each on 4 vCPUs (AMD EPYC, Intel Xeon).", "r²SCAN relaxation, 128 runs (165 atoms): 116 to 967 s each on 16 vCPUs (AMD EPYC, Intel Xeon).", "HSE06 single point, 4 runs (165 atoms): 430 to 681 s each on 16 vCPUs (AMD EPYC)."]}